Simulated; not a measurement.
{"formula": "CaMgAu", "space_group": "Pnma", "property": "shifts of the vibrations at Γ with pressure", "method": {"name": "harmonic modes at Γ, from force constants by perturbation theory in r²SCAN, in cells with 2% less and more volume, with the shape and atoms relaxed", "program": "The DFT code, with our own scripts for the modes and their slopes", "known_error": "In our only test on a metal, Sb, the slope was nearly twice the measured one, while in 14 insulators without moments, half of 62 measured slopes, all under 10 cm⁻¹ per GPa, were met within 0.4."}, "notes": ["A Grüneisen parameter is −d ln ν/d ln V, and a slope is that times the frequency over the bulk modulus, both at zero pressure and 0 K.", "In our tests, two codes' Grüneisen parameters differed by up to 0.15 for lines above 170 cm⁻¹, and mostly by up to 0.4 for those from 90 to 150, and none under 90 was compared. For a line near 90 cm⁻¹ that pressure softens fast, they were −5.9 and −4.4.", "In our tests on 20 non-magnetic metals in r²SCAN, 1.5 times the k-points along each axis changed the highest line's Grüneisen parameter by 3% or less in 18, and by 10 and 14% in the other two.", "The k-points can move a metal's low modes far: in our tests a denser mesh raised one by half in one metal, and made a large imaginary one real in another.", "The values leave out spin–orbit coupling."], "caution": "Some of these results are doubtful; see the notes after them.", "values": {"highest_mode_slope_cm-1_per_GPa": 6.2, "highest_mode_gruneisen_parameter": 1.39, "least_gruneisen_parameter_of_modes_from_50_cm-1": 1.1, "modes": [{"frequency_cm-1": 55, "symmetry": "Ag", "allowed_in": "Raman", "gruneisen_parameter": 1.2, "slope_cm-1_per_GPa": 1.3, "kinetic_energy_and_motion": "Au 97%"}, {"frequency_cm-1": 60, "symmetry": "B1u", "allowed_in": "infrared", "gruneisen_parameter": 1.1, "slope_cm-1_per_GPa": 1.2, "kinetic_energy_and_motion": "Au 93%"}, {"frequency_cm-1": 63, "symmetry": "Ag", "allowed_in": "Raman", "gruneisen_parameter": 1.4, "slope_cm-1_per_GPa": 1.6, "kinetic_energy_and_motion": "Au 93%"}, {"frequency_cm-1": 64, "symmetry": "Au", "allowed_in": "neither Raman nor infrared", "gruneisen_parameter": 1.8, "slope_cm-1_per_GPa": 2.2, "kinetic_energy_and_motion": "Au 98%"}, {"frequency_cm-1": 65, "symmetry": "B3g", "allowed_in": "Raman", "gruneisen_parameter": 2.0, "slope_cm-1_per_GPa": 2.4, "kinetic_energy_and_motion": "Au 99%"}, {"frequency_cm-1": 67, "symmetry": "B1g", "allowed_in": "Raman", "gruneisen_parameter": 1.6, "slope_cm-1_per_GPa": 2.0, "kinetic_energy_and_motion": "Au 98%"}, {"frequency_cm-1": 72, "symmetry": "B3u", "allowed_in": "infrared", "gruneisen_parameter": 1.9, "slope_cm-1_per_GPa": 2.5, "kinetic_energy_and_motion": "Au 99%"}, {"frequency_cm-1": 72, "symmetry": "B2g", "allowed_in": "Raman", "gruneisen_parameter": 2.1, "slope_cm-1_per_GPa": 2.9, "kinetic_energy_and_motion": "Au 99%"}, {"frequency_cm-1": 80, "symmetry": "B2g", "allowed_in": "Raman", "gruneisen_parameter": 1.6, "slope_cm-1_per_GPa": 2.3, "kinetic_energy_and_motion": "Au 100%"}, {"frequency_cm-1": 117, "symmetry": "B3u", "allowed_in": "infrared", "gruneisen_parameter": 1.9, "slope_cm-1_per_GPa": 4.1, "kinetic_energy_and_motion": "Ca 84%, Mg 15%"}, {"frequency_cm-1": 120, "symmetry": "B1u", "allowed_in": "infrared", "gruneisen_parameter": 2.4, "slope_cm-1_per_GPa": 5.3, "kinetic_energy_and_motion": "Ca 63%, Au 24%"}, {"frequency_cm-1": 128, "symmetry": "B3u", "allowed_in": "infrared", "gruneisen_parameter": 2.4, "slope_cm-1_per_GPa": 5.6, "kinetic_energy_and_motion": "Ca 64%, Au 23%"}, {"frequency_cm-1": 130, "symmetry": "B2u", "allowed_in": "infrared", "gruneisen_parameter": 2.3, "slope_cm-1_per_GPa": 5.5, "kinetic_energy_and_motion": "Ca 63%, Au 24%"}, {"frequency_cm-1": 132, "symmetry": "Ag", "allowed_in": "Raman", "gruneisen_parameter": 2.0, "slope_cm-1_per_GPa": 5.0, "kinetic_energy_and_motion": "Ca 88%"}, {"frequency_cm-1": 141, "symmetry": "Au", "allowed_in": "neither Raman nor infrared", "gruneisen_parameter": 1.7, "slope_cm-1_per_GPa": 4.5, "kinetic_energy_and_motion": "Ca 100%"}, {"frequency_cm-1": 145, "symmetry": "B1g", "allowed_in": "Raman", "gruneisen_parameter": 1.8, "slope_cm-1_per_GPa": 4.8, "kinetic_energy_and_motion": "Ca 87%"}, {"frequency_cm-1": 149, "symmetry": "B2g", "allowed_in": "Raman", "gruneisen_parameter": 2.0, "slope_cm-1_per_GPa": 5.4, "kinetic_energy_and_motion": "Ca 77%, Mg 22%"}, {"frequency_cm-1": 152, "symmetry": "B1u", "allowed_in": "infrared", "gruneisen_parameter": 1.9, "slope_cm-1_per_GPa": 5.2, "kinetic_energy_and_motion": "Ca 62%, Mg 33%"}, {"frequency_cm-1": 161, "symmetry": "Ag", "allowed_in": "Raman", "gruneisen_parameter": 1.5, "slope_cm-1_per_GPa": 4.4, "kinetic_energy_and_motion": "Ca 86%"}, {"frequency_cm-1": 165, "symmetry": "B3g", "allowed_in": "Raman", "gruneisen_parameter": 1.6, "slope_cm-1_per_GPa": 4.9, "kinetic_energy_and_motion": "Ca 100%"}, {"frequency_cm-1": 180, "symmetry": "B2g", "allowed_in": "Raman", "gruneisen_parameter": 1.34, "slope_cm-1_per_GPa": 4.5, "kinetic_energy_and_motion": "Ca 99%"}, {"frequency_cm-1": 193, "symmetry": "Au", "allowed_in": "neither Raman nor infrared", "gruneisen_parameter": 1.44, "slope_cm-1_per_GPa": 5.2, "kinetic_energy_and_motion": "Mg 98%"}, {"frequency_cm-1": 198, "symmetry": "B3u", "allowed_in": "infrared", "gruneisen_parameter": 1.67, "slope_cm-1_per_GPa": 6.1, "kinetic_energy_and_motion": "Mg 83%, Ca 16%"}, {"frequency_cm-1": 200, "symmetry": "B1u", "allowed_in": "infrared", "gruneisen_parameter": 1.75, "slope_cm-1_per_GPa": 6.5, "kinetic_energy_and_motion": "Mg 60%, Ca 40%"}, {"frequency_cm-1": 209, "symmetry": "B2u", "allowed_in": "infrared", "gruneisen_parameter": 1.47, "slope_cm-1_per_GPa": 5.7, "kinetic_energy_and_motion": "Mg 77%, Ca 22%"}, {"frequency_cm-1": 211, "symmetry": "Ag", "allowed_in": "Raman", "gruneisen_parameter": 1.84, "slope_cm-1_per_GPa": 7.2, "kinetic_energy_and_motion": "Mg 96%"}, {"frequency_cm-1": 219, "symmetry": "B2g", "allowed_in": "Raman", "gruneisen_parameter": 1.61, "slope_cm-1_per_GPa": 6.6, "kinetic_energy_and_motion": "Mg 93%"}, {"frequency_cm-1": 223, "symmetry": "B1u", "allowed_in": "infrared", "gruneisen_parameter": 1.8, "slope_cm-1_per_GPa": 7.5, "kinetic_energy_and_motion": "Mg 81%, Ca 16%"}, {"frequency_cm-1": 229, "symmetry": "B3g", "allowed_in": "Raman", "gruneisen_parameter": 1.46, "slope_cm-1_per_GPa": 6.2, "kinetic_energy_and_motion": "Mg 99%"}, {"frequency_cm-1": 230, "symmetry": "B3u", "allowed_in": "infrared", "gruneisen_parameter": 1.67, "slope_cm-1_per_GPa": 7.2, "kinetic_energy_and_motion": "Mg 80%, Ca 19%"}, {"frequency_cm-1": 240, "symmetry": "B2g", "allowed_in": "Raman", "gruneisen_parameter": 1.61, "slope_cm-1_per_GPa": 7.1, "kinetic_energy_and_motion": "Mg 84%, Ca 16%"}, {"frequency_cm-1": 240, "symmetry": "Ag", "allowed_in": "Raman", "gruneisen_parameter": 1.53, "slope_cm-1_per_GPa": 6.8, "kinetic_energy_and_motion": "Mg 83%, Ca 16%"}, {"frequency_cm-1": 242, "symmetry": "B1g", "allowed_in": "Raman", "gruneisen_parameter": 1.39, "slope_cm-1_per_GPa": 6.2, "kinetic_energy_and_motion": "Mg 88%"}], "bulk_modulus_GPa": 54, "percent_change_of_axes_for_1_percent_of_volume": {"a": 0.37, "b": 0.28, "c": 0.35}}, "structure": {"cell": {"a": 7.419, "b": 4.383, "c": 8.677}, "sites": [["Ca", "4c", 0.0347, 0.25, 0.1748], ["Mg", "4c", 0.1374, 0.25, 0.5613], ["Au", "4c", 0.2662, 0.25, 0.8737]], "relaxed_in": "r²SCAN", "starting_structure": "a calculated one from the Materials Cloud three-dimensional crystals database, as copied in the data set Massive Atomic Diversity"}, "ground_state": {"method": "r²SCAN", "program": "dft", "energy_above_hull_meV_per_atom": 0, "magnetic_order": "none"}, "notes_on_the_results": {"notes": ["If it's really a metal, free electrons largely hide the infrared lines.", "A separate calculation of its harmonic spectrum, by frozen waves, found no imaginary mode at its own wavevectors."]}, "run_times": {"this_property": ["r²SCAN relaxation in a fixed cell, 6 runs (12 atoms, 320 k-points): from 9 s (1 step) to 18 s (3 steps) on 16 vCPUs, summing to 82 s.", "r²SCAN DFPT Γ-point phonons with their ground state, 3 runs (12 atoms, 320 k-points): 13 to 15 min each on 16 vCPUs (AMD EPYC), summing to 42 min.", "Together these used 12 vCPU-hours."]}}